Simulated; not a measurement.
{"formula": "Zn3(VO)2(PO4)4", "space_group": "Fmm2", "property": "orbital make-up of the electronic states", "method": {"name": "r²SCAN, with Löwdin's projections of the states", "program": "our DFT code", "known_error": "In our tests on 61 crystals, our DFT code and VASP agreed within 0.05 eV on a centre and 1 point on a share nine times in ten, but another choice of orbitals often changes a share by 10 to 60% of itself, and typically moves a centre by 0.1 eV, or by 0.3 for an early metal's d and 0.7 for a metal's p."}, "notes": ["Our DFT code projects the states on free atoms' orbitals, made orthogonal by Löwdin's method, and our own script averages over energy, so counts and shares are approximate.", "A shell's centre is the mean energy of the middle 80% of its filled states, over all its element's atoms, and its marks are the means around their 10% and 90% points. Its count includes its share of the bonds, so a formally empty shell has one too.", "What a shell has below the lowest energy that is counted, as in the 2s bands of N, O and F, is left out, so its count can be short.", "In our tests against measurement (in arXiv:1505.05245 and arXiv:2007.11150), r²SCAN put the d states of Zn and Cd 1.6 to 3.2 eV too high.", "Energies are from the valence-band top, and states are counted down to −12 eV, or −17 for Zn 3d. A shell may have gaps between its marks, so its centre is a mean and needn't be a level. Weight in a distant band can pull a mark far out, and the centre too.", "The shares of the highest filled and the lowest empty state are means over any states that are degenerate with them. Those within 0.3 eV can differ, since a flatter band nearby can outweigh that state.", "The rest of the states lies in shells that aren't named, such as most elements' outer s, or in no orbital, as between the atoms. Most metals' empty p shells aren't projected on, so their neighbours' counts and shares take in part of that weight.", "The remaining notes are on the crystal's structure and ground state.", "The gap in r²SCAN is typically 20 to 30% too narrow, by our tests."], "values": {"filled_shells": {"Zn 3d": {"electrons_per_atom": 9.9, "centre_eV": -3.9, "lower_mark_eV": -5.7, "upper_mark_eV": -1.7}, "V 3d": {"electrons_per_atom": 2.9, "centre_eV": -3.86, "lower_mark_eV": -6.5, "upper_mark_eV": -1.9}, "P 3p": {"electrons_per_atom": 1.0, "centre_eV": -5.14, "lower_mark_eV": -6.7, "upper_mark_eV": -2.1}, "O 2p": {"electrons_per_atom": 5.0, "centre_eV": -2.99, "lower_mark_eV": -6.6, "upper_mark_eV": -0.5}}, "shares_within_0.3_eV_of_the_valence_band_top_percent": {"O 2p": 89, "Zn 3d": 8, "V 3d": 1, "P 3p": 1, "the rest": 1}, "shares_within_0.3_eV_of_the_conduction_band_bottom_percent": {"V 3d": 79, "O 2p": 17, "P 3p": 1, "the rest": 3}, "shares_of_the_highest_filled_state_percent": {"O 2p": 87, "Zn 3d": 11, "P 3p": 1, "the rest": 1}, "shares_of_the_lowest_empty_state_percent": {"V 3d": 82, "O 2p": 12, "the rest": 6}}, "structure": {"cell": {"a": 12.156, "b": 12.318, "c": 9.282}, "sites": [["Zn", "4a", 0, 0, 0], ["Zn", "8c", 0, 0.1189, 0.3936], ["V", "8b", 0.25, 0.25, 0.2121], ["P", "8c", 0, 0.1889, 0.7411], ["P", "8d", 0.1954, 0, 0.2383], ["O", "8b", 0.25, 0.25, 0.0437], ["O", "8c", 0, 0.1161, 0.8673], ["O", "8c", 0, 0.1416, 0.5935], ["O", "8d", 0.1109, 0, 0.3637], ["O", "8d", 0.1398, 0, 0.0939], ["O", "16e", 0.0985, 0.2274, 0.2623], ["O", "16e", 0.2318, 0.1027, 0.7586]], "relaxed_in": "r²SCAN", "starting_structure": "a calculated one from the Materials Project"}, "ground_state": {"method": "r²SCAN", "program": "our DFT code", "energy_above_hull_meV_per_atom": 48, "magnetic_order": "none"}, "notes_on_the_results": {"notes": ["The remaining notes are on the crystal's structure and ground state.", "The crystal's relaxation began in space group Cm with 27 atoms in the primitive cell, and ended within 0.03 Å of the higher symmetry of space group Fmm2."]}, "run_times": {"this_property": ["Our DFT code, r²SCAN single point with density of states (27 atoms, 4×4×4 k-mesh, 9×9×9 k-mesh for the density of states): 3.4 min on 16 vCPUs (Intel Xeon)."]}}